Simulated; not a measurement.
{"formula": "RbCeCu2F8", "space_group": "I422", "property": "band gap", "method": {"name": "HSE06, without phonons or spin–orbit coupling", "program": "dft", "known_error": "In our tests on 44 magnetic insulators of 3d metals, HSE06 missed the measured gap, mostly an edge of absorption, by 0.7 eV on average, and was usually too wide."}, "notes": ["The least direct gap is taken within one spin.", "Coordinates of k are in the reciprocal axes of the conventional cell.", "The remaining notes are on the crystal's structure and ground state.", "r²SCAN+U can choose the wrong magnetic order, or give one to a crystal that really has none."], "caution": "The crystal's structure or ground state is in some doubt; see the notes after the results.", "values": {"band_gap_eV": 1.85, "gap_type": "indirect, but nearly direct", "valence_top_at": "zone-boundary point k = (0.5, 0, 0.5)", "conduction_bottom_at": "zone-boundary point k = (0.5, 0.5, 0)", "least_direct_gap_eV": 1.88, "least_direct_gap_at": "zone-boundary point k = (0.5, 0.5, 0)", "sizes_of_the_largest_moments_within_atomic_spheres_μB": {"Ce": 0.93, "Cu": 0.81}}, "structure": {"cell": {"a": 5.904, "c": 10.493}, "sites": [["Rb", "2a", 0, 0, 0], ["Ce", "2b", 0, 0, 0.5], ["Cu", "4d", 0, 0.5, 0.25], ["F", "16k", 0.133, 0.3084, 0.6256]], "relaxed_in": "r²SCAN+U (U = 1 eV on Ce)", "starting_structure": "a calculated one, made by putting other elements into a structure from the Materials Project or the Crystallography Open Database and relaxing it with the learned potential PET-OMat"}, "ground_state": {"method": "r²SCAN+U", "program": "dft", "energy_above_hull_meV_per_atom": 37, "band_gap_eV": 0.09, "magnetic_order": "ferrimagnetic", "kind_of_order_is_decided_in_this_method": false}, "notes_on_the_results": {"notes": ["Both edges belong to the minority spin.", "The remaining notes are on the crystal's structure and ground state.", "The magnetic order is undecided, since the lowest states are too close to rank with confidence.", "The gap depends on the order: in r²SCAN+U and on the same k-points, another state, with opposed spins and no net moment, has a gap of 0.24 eV.", "An order of the f orbitals shifts atoms by up to 0.01 Å, which is averaged out in the structure that is given."]}, "run_times": {"this_property": ["HSE06 single point with band energies, 2 runs (12 atoms, 45 k-points, spin-polarised): 7.1 min (bands at 5 k-points) and 18 min (bands at 6 k-points) on 16 vCPUs."]}}